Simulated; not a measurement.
{"formula": "Nd3Si2S8I", "space_group": "C2/c", "property": "orbital make-up of the electronic states", "method": {"name": "r²SCAN, with Löwdin's projections of the states", "program": "our DFT code", "known_error": "In our tests on 61 crystals, our DFT code and VASP agreed within 0.05 eV on a centre and 1 point on a share nine times in ten, but another choice of orbitals often changes a share by 10 to 60% of itself, and typically moves a centre by 0.1 eV, or by 0.3 for an early metal's d and 0.7 for a metal's p."}, "notes": ["Our DFT code projects the states on free atoms' orbitals, made orthogonal by Löwdin's method, and our own script averages over energy, so counts and shares are approximate.", "A shell's centre is the mean energy of the middle 80% of its filled states, over all its element's atoms, and its marks are the means around their 10% and 90% points. Its count includes its share of the bonds, so a formally empty shell has one too.", "Energies are from the valence-band top, and states are counted down to −17 eV. A shell may have gaps between its marks, so its centre is a mean and needn't be a level. Weight in a distant band can pull a mark far out, and the centre too.", "The shares of the highest filled and the lowest empty state are means over any states that are degenerate with them. Those within 0.3 eV can differ, since a flatter band nearby can outweigh that state.", "The rest of the states lies in shells that aren't named, such as most elements' outer s, or in no orbital, as between the atoms. Most metals' empty p shells aren't projected on, so their neighbours' counts and shares take in part of that weight.", "The d shell of Nd is wide enough to take in part of the neighbours' states, so its weight in the filled states can be too high.", "These states are calculated without spin–orbit coupling, which would split I 5p.", "The remaining notes are on the crystal's structure and ground state.", "Nd is calculated as trivalent, with its 4f electrons held in the core, so their moment and levels are left out. Its PAW file is pslibrary's, regenerated with an added f projector that was set by agreement with VASP.", "The gap in r²SCAN is usually too narrow, but the 4f levels that are left out, above all Pr's and Tb's, can really lie inside a wide gap, and make the real one narrower still.", "The ground state's values with spin–orbit coupling are our DFT code's without it, plus the changes that VASP finds in r²SCAN, since our DFT code can't add it with our PAW files that hold 4f electrons in the core."], "structure": {"cell": {"a": 15.977, "b": 7.849, "c": 10.867, "beta": 97.9}, "sites": [["Nd", "4e", 0, 0.098, 0.25], ["Nd", "8f", 0.1986, 0.6227, 0.1818], ["Si", "8f", 0.1598, 0.0368, 0.0293], ["S", "8f", 0.0685, 0.1542, 0.5432], ["S", "8f", 0.1452, 0.2448, 0.1471], ["S", "8f", 0.1494, 0.099, 0.8387], ["S", "8f", 0.2184, 0.431, 0.4148], ["I", "4e", 0, 0.5134, 0.25]], "relaxed_in": "r²SCAN", "starting_structure": "a measured one from the Crystallography Open Database"}, "values": {"filled_shells": {"Nd 5d": {"electrons_per_atom": 1.7, "centre_eV": null, "lower_mark_eV": null, "upper_mark_eV": -0.7}, "Si 3p": {"electrons_per_atom": 2.2, "centre_eV": null, "lower_mark_eV": null, "upper_mark_eV": -2.7}, "S 3p": {"electrons_per_atom": 4.7, "centre_eV": -2.2, "lower_mark_eV": null, "upper_mark_eV": -0.5}, "I 5p": {"electrons_per_atom": 5.3, "centre_eV": -1.15, "lower_mark_eV": -2.8, "upper_mark_eV": -0.3}}, "shares_within_0.3_eV_of_the_valence_band_top_percent": {"S 3p": 63, "I 5p": 29, "Nd 5d": 5, "the rest": 3}, "shares_within_0.3_eV_of_the_conduction_band_bottom_percent": {"Nd 5d": 67, "S 3p": 7, "Si 3p": 4, "I 5p": 1, "the rest": 20}, "shares_of_the_highest_filled_state_percent": {"S 3p": 68, "I 5p": 27, "Nd 5d": 3, "the rest": 2}, "shares_of_the_lowest_empty_state_percent": {"Nd 5d": 67, "S 3p": 6, "Si 3p": 5, "I 5p": 1, "the rest": 21}}, "ground_state": {"method": "r²SCAN", "program": "our DFT code", "energy_above_hull_meV_per_atom": 0, "magnetic_order_without_4f_moments": "none"}, "notes_on_the_results": {"notes": ["Part of Nd 5d lies far down, among the s bands, which pull its lower mark down to −10.8 eV, and can pull its centre too, which comes out at −2.97 eV, so neither is given as a value.", "Part of Si 3p lies far down, among the s bands, which pull its lower mark down to −12.3 eV, and can pull its centre too, which comes out at −6.80 eV, so neither is given as a value.", "Part of S 3p lies far down, among the s bands, which pull its lower mark down to −4.8 eV, so that isn't given as a value."]}, "run_times": {"this_property": ["Our DFT code, r²SCAN single point with density of states (28 atoms, 48 k-points, 384-point k-mesh for the density of states): 1.9 min on 16 vCPUs (AMD EPYC)."]}}